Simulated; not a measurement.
{"formula": "CuHg2InS4", "space_group": "Pmn2_1", "property": "point defect", "of": {"defect": "In on Hg's site"}, "method": {"name": "HSE06 supercell at one k-point, with the atoms held where r²SCAN left them after a search in PBEsol, and corrected for its size", "program": "VASP 6.6.1, with our DFT code for the band gap and the permittivities, and pydefect 0.10.1 for the correction", "known_error": "This sort of defect wasn't checked systematically, but donors' levels deeper than 0.1 eV were 0.3 eV from measured ones on average, and anion vacancies' 0.5 eV; those tests had no host whose gap r²SCAN closes."}, "notes": ["Charges from +1 to −1 were calculated, in a supercell of 48 atoms whose images lie 9.7 Å apart. There, at one mean-value k-point, away from Γ, VASP relaxed eleven defect structures with PBEsol, and then, with r²SCAN, the best at each charge that the defect held. A relaxation stops, often at its first step in the second functional, once it is predicted to gain under 4 meV more in the first or 8 meV in the second, and that gain is counted. One that runs out of steps may have up to 50 meV left. The size correction (after Kumagai and Oba) uses a static permittivity of 15.2 to 17.7 by axis, from our DFT code's perturbation theory with r²SCAN. That functional gives this crystal next to no gap, so the permittivity is a rough one, from a coarse k-mesh that avoids the points of high symmetry.", "A shallow level's depth isn't the hybrid's own, since the model takes its mass and permittivity from the study in r²SCAN.", "The remaining notes are on the crystal's structure and ground state.", "r²SCAN puts Cu's and Ag's filled d levels too high, so such a compound's gap is typically 0.6 to 1.1 eV too narrow, and can close."], "caution": "Some of these results are doubtful; see the notes after them.", "values": {"host_band_gap_eV": 0.72, "stable_charges": [1, 0], "transition_levels": [{"charges": "+1/0", "above_valence_band_eV": 0.72, "below_conduction_band_eV": 0.0, "kind": "shallow donor"}]}, "structure": {"cell": {"a": 8.022, "b": 7.059, "c": 6.648}, "sites": [["Cu", "2a", 0, 0.1621, 0], ["Hg", "4b", 0.2488, 0.3318, 0.4942], ["In", "2a", 0, 0.8377, 0.4979], ["S", "2a", 0, 0.1577, 0.6538], ["S", "2a", 0, 0.8601, 0.1239], ["S", "4b", 0.2359, 0.3202, 0.1069]], "relaxed_in": "r²SCAN", "starting_structure": "a calculated one from the Alexandria database"}, "ground_state": {"method": "r²SCAN", "program": "our DFT code", "energy_above_hull_meV_per_atom": 15, "magnetic_order": "none"}, "notes_on_the_results": {"notes": ["VASP then ran HSE06 on two of the defect's structures and on the perfect cell, with the atoms held. Those are the states that were stable in r²SCAN or might become so, and the hybrid hasn't tested any other charge. The valence-band top is the perfect cell's highest level, moved by r²SCAN's step from its k-point to the true top, and the gap of 0.7 eV is HSE06's by our DFT code. Spin–orbit coupling is left out, and may narrow that gap by up to a few tenths of an eV.", "As the Fermi level rises through the gap, the defect's charge goes from +1 to 0. (+1/0) is shallow: no deeper state of its electron was found, and a hydrogen-like model with a calculated band mass of 0.071 free-electron masses binds it by under 0.01 eV. No negative state was found to be stable in the gap.", "Counting from the valence-band top, the study from r²SCAN's energies, in the same gap, has (+1/0) shallow, under 0.01 eV from the conduction-band bottom by a hydrogen-like model.", "At a charge of +1, it has 4 S at 2.51 Å, where Hg had 4 S at 2.57 Å.", "In HSE06 some of the charge is in a band at a charge of 0, so that state is left out.", "At a charge of −1 the extra electrons spread widely from each of the search's usual starting structures that settled in PBEsol, whose conduction band lies too low. So four distorted starting structures were relaxed again at a k-point where that band lies 0.65 eV higher. The lowest structure that kept those electrons localised was relaxed in r²SCAN at the usual k-point, and kept them there too.", "These further numbers aren't settled. A state at a charge of 0 isn't counted, since some of the charge is in a band. If it is counted, then by HSE06's own states, at +1 and 0, (+1/0) lies 0.94 eV inside the conduction band. The energy of so spread an electron depends on the cell. At its one k-point, the perfect crystal's lowest empty level lies 1.15 eV above the conduction-band bottom, and the electron gains up to 0.12 eV by exchange with itself.", "With so narrow a gap in r²SCAN the bands are far from parabolic, so the band mass is rough, and so is a shallow level's depth. Only the nearest neighbours are listed, so longer bonds may be left out.", "In r²SCAN the crystal's bands meet or nearly do, so its step to the valence-band top is rough."]}, "run_times": {"this_property": ["Our DFT code, r²SCAN single point (16 atoms, 36 k-points): 11 s on 4 vCPUs (AMD EPYC 9R45).", "Our DFT code, HSE06 single point, 2 runs (16 atoms, 54 k-points): 1.8 to 2.6 min each on 16 vCPUs (AMD EPYC).", "Our DFT code, HSE06 single point with band energies (16 atoms, 54 k-points, bands at 4 k-points): 7.6 min on 16 vCPUs (AMD EPYC).", "Our DFT code, r²SCAN single point with band energies (16 atoms, 54 k-points, bands at 4 k-points): 28 s on 4 vCPUs (Intel Xeon 6975P-C).", "Our DFT code, r²SCAN DFPT permittivity and Born charges with their ground state (16 atoms, 36 k-points): 22 min on 4 vCPUs (AMD EPYC 9R45).", "Our DFT code, r²SCAN DFPT Γ-point phonons with their ground state (16 atoms, 36 k-points): 38 min on 16 vCPUs (AMD EPYC).", "pydefect, finite-size charge corrections, 12 runs: 2 s each on 4 vCPUs, summing to 24 s.", "Its runs, timed or not, include those on the perfect crystal, and the semilocal search for the defect's structures."]}}